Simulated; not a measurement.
{"title": "SiH₃CH₃(g) → SiH₂CH₃* + H*, at an atom of a step's edge and the lower terrace's nearest (bare Si and bare C) on otherwise H-covered 4H-SiC(000-1) with bilayer steps", "sort": "dissociative adsorption", "process": "epitaxy on 4H-SiC from the vapour, or its doping, pretreatment or contamination", "equation": "SiH₃CH₃(g) → SiH₂CH₃* + H*", "surface": "H-covered 4H-SiC(000-1) with bilayer steps: the face that ends in C, with a strip of the top bilayer, four zigzag chains wide, that runs along ⟨11-20⟩ and repeats every eight. The slab is two atomic layers thinner between the strips. The site is at the edge that ends in atoms with one dangling bond each. At the other edge, a top atom of Si is bonded to the lower terrace, and one of C bears two H. The terraces are far narrower than an off-axis wafer's, and only one of the polytype's two sorts of bilayer is on top. Each dangling bond bears H, except at the reacting site. The site is an atom of a step's edge and the lower terrace's nearest (Si and C), which are bare. What it costs to uncover a site isn't counted. In the equation, * marks a group on the surface.", "molecules": ["methylsilane"], "series": [{"series": "dissociative adsorption, as the reaction changes (crystal: 4H-SiC; face: (000-1) with bilayer steps; cover of the other sites: H; at an atom of a step's edge and the lower terrace's nearest (bare Si and bare C))", "what_changes": "the reaction", "here": "SiH₃CH₃(g) → SiH₂CH₃* + H*"}, {"series": "dissociative adsorption, as the face changes (reaction: SiH₃CH₃(g) → SiH₂CH₃* + H*; crystal: 4H-SiC; cover of the other sites: H; site: an atom of a step's edge and the lower terrace's nearest)", "what_changes": "the face", "here": "(000-1) with bilayer steps, at an atom of a step's edge and the lower terrace's nearest (bare Si and bare C)"}, {"series": "dissociative adsorption, as the site changes (reaction: SiH₃CH₃(g) → SiH₂CH₃* + H*; crystal: 4H-SiC; face: (000-1) with bilayer steps; cover of the other sites: H)", "what_changes": "the site", "here": "at an atom of a step's edge and the lower terrace's nearest (bare Si and bare C)"}], "method": {"slab": "The slab has 6 atomic layers, and was built at the bulk's r²SCAN+rVV10 lattice constants. Its lowest two layers are held, as is the underside's ending of H. The top's reconstruction and cover were chosen, and weren't tested against others. For this record DFT relaxed all but the 96 held atoms of the slab's 230 (Si₈₀C₈₀H₇₀), in a periodic cell of 12.30 by 21.30 Å at 90° (2.62 nm²) that is 25 Å high.", "dft": "Plane-wave PAW DFT in our DFT code, with a cutoff of 510 eV (around which the plane waves fade out), the single k-point (0.25, 0.25), Gaussian smearing of 0.02 eV and a dipole correction. Each gas is one molecule in a box, at the same cutoff. Structures were converged on r²SCAN+rVV10's own forces, to 0.03 eV/Å unless a doubt says otherwise, by our optimiser, in which a learned potential only chooses the next point. Each energy is then a single point with a search for lower electronic states, magnetic ones included. The values in HSE06-D3(BJ), rev-vdW-DF2 and RPBE are such single points on r²SCAN+rVV10's structures, and not those methods' own minima or saddles. RPBE has no dispersion term, so can put a state that dispersion binds, as it does a large adsorbed molecule, far too high.", "search": "Paths were searched with the potential PET-MAD (PET-MAD-S 1.6, learned from r²SCAN without spin), with D3(BJ) added. From 2 choices of reacting atoms it relaxed 101 poses with the bonds half made, tried to climb from 16 of them to saddles, and drove the bonds from 10 other starts, and found 11 paths, repeats included. The choices were of these sorts: SiH₂CH₃ goes to the Si atom and H to the C atom; SiH₂CH₃ goes to the C atom and H to the Si atom. DFT puts this surface lowest with opposed spins on its two bare atoms, but the potential knows no spin and searched on the closed shell's structure, so a radical's route could have been missed. 3 of the lowest paths were then tried in DFT. The record gives one that runs downhill from the gas if there is one, and otherwise the lowest, preferring those without side reactions. Each saddle has a negative curvature in DFT, and was followed down on both sides. A lower path, or another reaction altogether, may exist. Any barrier between the gas and the path's start wasn't searched for in DFT.", "zero_point_terms": "They are harmonic, from the vibrations of 18 atoms at and around the reacting bonds, with all the others held. Each is for r²SCAN+rVV10's own states, and needn't suit a method whose value is between others."}, "known_errors": ["This sort of step missed our check against measurements. Against 3 measured activation energies of hydrides' and HCl's sticking on Si(001) and Ge(001), with zero-point terms added and the lowest of our mechanisms for each, r²SCAN+rVV10 was off by 0.33 eV on average (98% of their mean size), and too low in each. On the same structures the error was 0.26 eV (77%) in HSE06-D3(BJ), 0.21 eV (62%) in rev-vdW-DF2, 0.19 eV (57%) in RPBE. An apparent activation energy of sticking is only a rough measure of the saddle's energy from the gas.", "In 94 random steps of this kind, a second search with two to four times the tries found a path more than 0.1 eV lower, or one with no barrier, in 6, where barriers averaged 1.0 eV. Six slower ones hadn't ended, and neither search can find a mechanism that wasn't among its routes.", "On our structures, mostly of non-metals, VASP's single points repeated 133 of r²SCAN+rVV10's barriers to 0.008 eV on average (1% of their mean size), and 159 reaction energies to 0.012 eV (1%). A finer k-mesh moved such values by under 0.01 eV on average (under 1%), and by 0.17 eV at most.", "Energies are electronic ones, extrapolated to no smearing, with no zero-point, thermal or entropy terms and no spin–orbit coupling. They hold for this slab and coverage, and the slab's size wasn't varied for this case."], "doubts": ["Some of these results are doubtful; see the notes after them."], "reacting_bonds": {"site_and_mechanism": "SiH₂CH₃ goes to the C atom and H to the Si atom", "bonds_to_form": ["Si231–C42", "H236–Si19"], "bonds_to_break": ["Si231–H236"]}, "outcome": "One saddle was found on the path.", "values": [{"quantity": "barrier", "definition": "The energy of the saddle less that of the path's start.", "eV": {"r²SCAN+rVV10": 0.01, "HSE06-D3(BJ)": 0.01, "rev-vdW-DF2": 0.01, "RPBE": 0.04}, "agreement": "The slab's 3 methods with dispersion span 0.00 eV.", "zero_point_term_to_add_eV": {"r²SCAN+rVV10": -0.01}}, {"quantity": "saddle's energy from the gas", "definition": "The energy of the saddle less that of the reactants apart. It's negative where the saddle lies below the gas's level.", "eV": {"r²SCAN+rVV10": -0.58, "HSE06-D3(BJ)": -0.89, "rev-vdW-DF2": -0.68, "RPBE": 0.11}, "agreement": "The slab's 3 methods with dispersion agree on the sign, and span 0.31 eV, or 53% of r²SCAN+rVV10's value. RPBE, without dispersion, has the opposite sign to r²SCAN+rVV10.", "zero_point_term_to_add_eV": {"r²SCAN+rVV10": 0.04}}, {"quantity": "reverse barrier", "definition": "The energy of the saddle less that of the path's end.", "eV": {"r²SCAN+rVV10": 2.08, "HSE06-D3(BJ)": 2.26, "rev-vdW-DF2": 1.93, "RPBE": 1.64}, "agreement": "The slab's 3 methods with dispersion span 0.33 eV, or 16% of r²SCAN+rVV10's value.", "zero_point_term_to_add_eV": {"r²SCAN+rVV10": -0.11}}, {"quantity": "largest rise", "definition": "Each method's own largest rise from one state to a later one, between the reactants and the products, among the states that it calculated. In r²SCAN+rVV10 it's from the path's start to the saddle.", "eV": {"r²SCAN+rVV10": 0.01, "HSE06-D3(BJ)": 0.01, "rev-vdW-DF2": 0.01, "RPBE": 0.11}, "agreement": "The slab's 3 methods with dispersion span 0.00 eV.", "zero_point_term_to_add_eV": {"r²SCAN+rVV10": -0.01}}, {"quantity": "adsorption energy", "definition": "The energy of the path's start less that of the reactants apart. It's negative where the gas binds, before it reacts. Only places near the reacting sites were searched.", "eV": {"r²SCAN+rVV10": -0.6, "HSE06-D3(BJ)": -0.89, "rev-vdW-DF2": -0.69, "RPBE": 0.06}, "agreement": "The slab's 3 methods with dispersion agree on the sign, and span 0.29 eV, or 48% of r²SCAN+rVV10's value. RPBE, without dispersion, has the opposite sign to r²SCAN+rVV10.", "zero_point_term_to_add_eV": {"r²SCAN+rVV10": 0.05}}, {"quantity": "reaction energy", "definition": "The energy of the path's end less that of the reactants apart. It's negative where the step releases energy. The product is the minimum in which this path ends, and may not be the lowest.", "eV": {"r²SCAN+rVV10": -2.66, "HSE06-D3(BJ)": -3.14, "rev-vdW-DF2": -2.61, "RPBE": -1.53}, "agreement": "The slab's 3 methods with dispersion agree on the sign, and span 0.53 eV, or 20% of r²SCAN+rVV10's value. RPBE, without dispersion, has the same sign as r²SCAN+rVV10.", "zero_point_term_to_add_eV": {"r²SCAN+rVV10": 0.15}}, {"quantity": "reaction energy to the lowest product found", "definition": "The same equation's energy, to the lowest product of a separate search over sites and conformers, which a learned potential proposed and DFT relaxed. No path to that product was calculated. This case's series take this value. Its route or site, before it relaxed: SiH₂CH₃ goes to the Si atom and H to the C atom. In it Si19 is bonded to C3, C2, C47 and Si231; C42 is bonded to H236, Si70, Si75 and Si74; Si231 is bonded to H237, H238, C232 and Si19; H236 is bonded to C42.", "eV": {"r²SCAN+rVV10": -3.36, "HSE06-D3(BJ)": -3.76, "rev-vdW-DF2": -3.33, "RPBE": -2.62}, "agreement": "The slab's 3 methods with dispersion agree on the sign, and span 0.43 eV, or 13% of r²SCAN+rVV10's value. RPBE, without dispersion, has the same sign as r²SCAN+rVV10."}], "rate_constants": {"about": "log₁₀ of rates in s⁻¹ over one saddle at one site, by harmonic transition-state theory. Each takes its method's energies, and r²SCAN+rVV10's quantum vibrations of the atoms that the zero-point terms cover, with those under 50 cm⁻¹ raised to that. The spread is that of the methods with dispersion. It isn't the whole error, since tunnelling, other paths, anharmonic motion and the other atoms' entropy are left out. None is given where a barrier is too low for the theory, or from a molecule that the method binds by under 3kT. They haven't been checked against measurements, and aren't rates of growth or etching.", "tables": [{"of": "From the gas over the saddle. It's for a free site and an ideal gas at 1 Torr, and holds while adsorbed molecules mostly desorb again. None is given where they would mostly fill the site.", "rates": [{"celsius": 1100, "log10_per_second": {"r²SCAN+rVV10": 3.6, "HSE06-D3(BJ)": null, "rev-vdW-DF2": 3.9, "RPBE": 1.1}}, {"celsius": 1350, "log10_per_second": {"r²SCAN+rVV10": 3.4, "HSE06-D3(BJ)": 4.3, "rev-vdW-DF2": 3.7, "RPBE": 1.3}, "spread_in_decades": 0.9}, {"celsius": 1600, "log10_per_second": {"r²SCAN+rVV10": 3.3, "HSE06-D3(BJ)": 4.1, "rev-vdW-DF2": 3.5, "RPBE": 1.4}, "spread_in_decades": 0.8}]}, {"of": "Backwards from the path's end over the saddle.", "rates": [{"celsius": 1100, "log10_per_second": {"r²SCAN+rVV10": 6.9, "HSE06-D3(BJ)": 6.3, "rev-vdW-DF2": 7.5, "RPBE": 8.5}, "spread_in_decades": 1.2}, {"celsius": 1350, "log10_per_second": {"r²SCAN+rVV10": 8.1, "HSE06-D3(BJ)": 7.5, "rev-vdW-DF2": 8.5, "RPBE": 9.5}, "spread_in_decades": 1.0}, {"celsius": 1600, "log10_per_second": {"r²SCAN+rVV10": 8.9, "HSE06-D3(BJ)": 8.5, "rev-vdW-DF2": 9.3, "RPBE": 10.1}, "spread_in_decades": 0.8}]}]}, "notes": ["In the potential, 5 of the 11 paths that were found reached the product with no saddle."], "states": {"about": "All of these are r²SCAN+rVV10's, unless a key names another method. An atom's number is its place in the cell, and a bonded neighbour is any atom within about 1.3 times the sum of the covalent radii, which at a saddle can be a mere contact. Energies count from the surface before the step, with any arriving gas far away. An imaginary wavenumber is from DFT's curvature along a direction that the optimiser's model gave, so its size is a lower limit. Stiff vibrations are the harmonic ones above 1300 cm⁻¹, of the atoms around the reacting bonds alone. Atoms' moments are Hirshfeld's. A slab's gap and edges are those of the whole thin slab at its k-points, surface states and underside included, so they aren't the material's own. Those points omit Γ, so they can overstate even the slab's gap, and serve only to compare states. Where a molecule has no bound empty level, its LUMO is a state of its box. The dipole is the whole cell's, and is positive where its positive end is on top.", "in_order": [{"state": "the surface before the step", "is": "a minimum", "stiff_vibrations_per_cm": [3015, 3017], "bonded_neighbours_Å": {"Si19": "C2 1.87, C47 1.87, C3 1.87", "C42": "Si75 1.83, Si74 1.84, Si70 1.84"}, "bader_charges_e": {"Si19": 2.2, "C42": -2.34}, "moments_muB": {"cell": 0.0, "C42": -0.54, "Si19": 0.52}, "gap_eV": {"r²SCAN+rVV10": 0.94, "HSE06-D3(BJ)": 1.42}, "band_edges_from_the_vacuum_eV": {"r²SCAN+rVV10": {"highest_filled": -3.8, "lowest_empty": -2.86}, "HSE06-D3(BJ)": {"highest_filled": -4.03, "lowest_empty": -2.61}}, "dipole_e_Å": 2.48}, {"state": "the arriving gas", "is": "a molecule of SiCH₆", "lengths_Å": {"Si231–H236": 1.48}, "stiff_vibrations_per_cm": [1457, 1458, 2216, 2217, 2221, 3039, 3117, 3118], "bonded_neighbours_Å": {"Si231": "H238 1.48, H237 1.48, H236 1.48, C232 1.87", "H236": "Si231 1.48"}, "bader_charges_e": {"Si231": 2.81, "H236": -0.7}, "homo_lumo_gap_eV": {"r²SCAN+rVV10": 8.06, "HSE06-D3(BJ)": 8.33}}, {"state": "the path's start", "is": "a minimum", "energy_eV": -0.6, "lengths_Å": {"Si231–C42": 3.82, "H236–Si19": 1.76, "Si231–H236": 1.55}, "bonded_neighbours_Å": {"Si19": "H236 1.76, C47 1.81, C2 1.82, C3 1.83", "C42": "Si75 1.80, Si74 1.81, Si70 1.82", "Si231": "H238 1.48, H237 1.48, H236 1.55, C232 1.85", "H236": "Si231 1.55, Si19 1.76"}, "bader_charges_e": {"Si19": 2.81, "C42": -2.79, "Si231": 2.79, "H236": -0.75, "sum over the atoms from the gas": -0.02}, "gap_eV": {"r²SCAN+rVV10": 1.5, "HSE06-D3(BJ)": 2.1}, "dipole_e_Å": 2.99}, {"state": "the saddle", "is": "a saddle", "energy_eV": -0.58, "lengths_Å": {"Si231–C42": 3.47, "H236–Si19": 1.75, "Si231–H236": 1.55}, "angles_deg": {"H236–Si231–C42": 53, "Si231–H236–Si19": 154}, "imaginary_wavenumber_per_cm": 42, "bonded_neighbours_Å": {"Si19": "H236 1.75, C47 1.81, C2 1.83, C3 1.83", "C42": "Si75 1.80, Si74 1.81, Si70 1.82", "Si231": "H238 1.48, H237 1.49, H236 1.55, C232 1.85", "H236": "Si231 1.55, Si19 1.75"}, "bader_charges_e": {"Si19": 2.8, "C42": -2.79, "Si231": 2.79, "H236": -0.76, "sum over the atoms from the gas": -0.03}, "gap_eV": {"r²SCAN+rVV10": 1.45, "HSE06-D3(BJ)": 2.05}, "dipole_e_Å": 2.93}, {"state": "the path's end", "is": "a minimum", "energy_eV": -2.66, "lengths_Å": {"Si231–C42": 1.93, "H236–Si19": 1.48, "Si231–H236": 2.51}, "bonded_neighbours_Å": {"Si19": "H236 1.48, C3 1.86, C47 1.88, C2 1.88", "C42": "Si70 1.90, Si74 1.91, Si75 1.92, Si231 1.93", "Si231": "H237 1.46, H238 1.49, C232 1.89, C42 1.93", "H236": "Si19 1.48"}, "bader_charges_e": {"Si19": 2.88, "C42": -2.84, "Si231": 2.81, "H236": -0.71, "sum over the atoms from the gas": -0.03}, "gap_eV": {"r²SCAN+rVV10": 3.28, "HSE06-D3(BJ)": 3.88}, "dipole_e_Å": 2.44}]}, "structures": {"about": "Positions in Å of the reacting groups and the atoms that hold them, with the vacuum along +z. The slab is periodic in its plane, so two bonded atoms may be printed a cell apart. The minima and saddles are r²SCAN+rVV10's.", "the path's start": "C2 4.60 9.72 13.13; C3 7.68 9.70 13.13; Si19 6.13 9.03 12.42; C42 4.62 6.22 10.63; C47 6.15 8.88 10.62; Si70 4.61 4.51 10.03; Si74 3.13 7.06 10.03; Si75 6.09 7.05 10.02; Si231 6.07 6.44 14.15; C232 4.64 5.27 14.02; H233 4.92 4.27 14.33; H234 3.78 5.62 14.60; H235 4.37 5.27 12.95; H236 6.04 7.34 12.90; H237 6.03 7.39 15.29; H238 7.40 5.81 14.07", "the saddle": "C2 4.60 9.73 13.13; C3 7.68 9.70 13.13; Si19 6.13 9.03 12.42; C42 4.62 6.22 10.64; C47 6.15 8.88 10.62; Si70 4.62 4.50 10.04; Si74 3.13 7.06 10.03; Si75 6.09 7.05 10.01; Si231 5.87 6.18 13.88; C232 4.24 5.33 14.09; H233 4.43 4.37 14.59; H234 3.55 5.91 14.68; H235 3.82 5.14 13.10; H236 5.93 7.35 12.87; H237 6.30 6.87 15.13; H238 6.96 5.29 13.42", "the path's end": "C2 4.62 9.69 13.12; C3 7.71 9.81 13.11; Si19 6.21 8.91 12.49; C42 4.61 6.18 10.74; C47 6.15 8.88 10.62; Si70 4.61 4.43 10.00; Si74 3.08 7.09 10.04; Si75 6.14 7.09 10.03; Si231 4.70 5.81 12.62; C232 3.45 4.69 13.50; H233 3.68 3.63 13.43; H234 3.53 4.98 14.55; H235 2.41 4.84 13.20; H236 6.49 7.53 12.97; H237 4.67 6.97 13.52; H238 6.02 5.18 12.90"}, "notes_on_the_results": {"doubts": ["Another proposed path, which might be lower, came to nothing in DFT. The path has a hump, at which no saddle was found.", "One of the potential's lowest adsorbed complexes reacted as DFT relaxed it, by this step or another, so there may be a way with no barrier, or a deeper well before the saddle.", "At the saddle none of the step's own bonds is clearly forming or breaking: each is either well beyond a bond's length or little changed by the unstable mode, in which H238 moves most. So it's either a very loose saddle or that of another motion on the way, such as a group's turning. Values that rest on it are this path's, and a better path may lie lower."]}, "run_times": ["relaxations with the learned potential PET-MAD and D3(BJ) (230 atoms): 41 s on 8 vCPUs (Intel Xeon).", "r²SCAN+rVV10 relaxation in our DFT code, with the learned potential PET-MAD choosing the steps, 10 runs (230 to 238 atoms): 83 to 1,112 s each on 16 vCPUs (AMD EPYC, Intel Xeon).", "r²SCAN+rVV10 single point in our DFT code, with a search for lower electronic states, 13 runs (230 to 238 atoms): 173 to 511 s each on 16 vCPUs (AMD EPYC, Intel Xeon).", "search for the step's paths with the learned potential PET-MAD and D3(BJ) (238 atoms): 2,530 s on 16 vCPUs (Intel Xeon).", "r²SCAN+rVV10 relaxation of a molecule in our DFT code, with the learned potential PET-MAD choosing the steps (8 atoms): 19 s on 8 vCPUs (AMD EPYC).", "r²SCAN+rVV10 single point of a molecule in our DFT code, with a search for lower electronic states (8 atoms): 18 s on 8 vCPUs (AMD EPYC).", "r²SCAN+rVV10 search for saddles and their ends in our DFT code, with the learned potential PET-MAD choosing the steps (238 atoms): 13,622 s on 16 vCPUs (Intel Xeon 6975P-C).", "rev-vdW-DF2 single point of a molecule in our DFT code, with a search for lower electronic states (8 atoms): 14 s on 8 vCPUs (AMD EPYC).", "RPBE single point of a molecule in our DFT code, with a search for lower electronic states (8 atoms): 9 s on 8 vCPUs (AMD EPYC).", "HSE06-D3(BJ) single point of a molecule in our DFT code, with a search for lower electronic states (8 atoms): 14 s on 8 vCPUs (AMD EPYC).", "rev-vdW-DF2 single point in our DFT code, with a search for lower electronic states, 2 runs (230 to 238 atoms): 237 to 253 s each on 16 vCPUs (Intel Xeon).", "RPBE single point in our DFT code, with a search for lower electronic states, 2 runs (230 to 238 atoms): 326 to 405 s each on 16 vCPUs (Intel Xeon).", "HSE06-D3(BJ) single point in our DFT code, with a search for lower electronic states (230 atoms): 34 s on one H200.", "rev-vdW-DF2 single points on 3 structures in our DFT code, with a search for lower electronic states (238 atoms): 474 s on 16 vCPUs (Intel Xeon).", "RPBE single points on 3 structures in our DFT code, with a search for lower electronic states (238 atoms): 289 s on 16 vCPUs (AMD EPYC).", "HSE06-D3(BJ) single points on 3 structures in our DFT code, with a search for lower electronic states (238 atoms): 2,877 s on 16 vCPUs (AMD EPYC).", "r²SCAN+rVV10 force constants by finite differences in our DFT code, 4 runs (230 to 238 atoms): 1,553 to 5,938 s each on 16 vCPUs (AMD EPYC, Intel Xeon).", "r²SCAN+rVV10 force constants by finite differences in our DFT code (8 atoms): 98 s on 8 vCPUs (AMD EPYC).", "search for the lowest product with the learned potential PET-MAD and D3(BJ) (238 atoms): 1,181 s on 16 vCPUs (AMD EPYC).", "HSE06-D3(BJ) single point in our DFT code, with a search for lower electronic states (238 atoms): 2,732 s on 16 vCPUs (Intel Xeon).", "a run of our DFT code that needed more memory (238 atoms): 3,786 s on 16 vCPUs (Intel Xeon).", "ωB97M-V single point in our DFT code, with a search for lower electronic states (238 atoms): 2,914 s on 32 vCPUs (AMD EPYC)."]}